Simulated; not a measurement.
{"formula": "Mg2Co3", "space_group": "C2/m", "property": "orbital make-up of the electronic states", "method": {"name": "r²SCAN, with Löwdin's projections of the states", "program": "our DFT code", "known_error": "In our tests on 61 crystals, our DFT code and VASP agreed within 0.05 eV on a centre and 1 point on a share nine times in ten, but another choice of orbitals often changes a share by 10 to 60% of itself, and typically moves a centre by 0.1 eV, or by 0.3 for an early metal's d and 0.7 for a metal's p."}, "notes": ["Our DFT code projects the states on free atoms' orbitals, made orthogonal by Löwdin's method, and our own script averages over energy, so counts and shares are approximate.", "A shell's centre is the mean energy of the middle 80% of its filled states, over all its element's atoms, and its marks are the means around their 10% and 90% points. Its count includes its share of the bonds, so a formally empty shell has one too.", "Energies are from the Fermi level, and states are counted down to −12 eV. A shell may have gaps between its marks, so its centre is a mean and needn't be a level. Weight in a distant band can pull a mark far out, and the centre too.", "Densities of states are of both spins, and are converged to about 5%, except beside narrow peaks and in dips. Those at the Fermi level are averaged over about 0.1 eV, so beside a steep edge they take in its tail.", "The rest of the states lies in shells that aren't named, such as most elements' outer s, or in no orbital, as between the atoms. Most metals' empty p shells aren't projected on, so their neighbours' counts and shares take in part of that weight.", "The remaining notes are on the crystal's structure and ground state.", "r²SCAN puts the magnetic metals Cr, Fe and Co too low in energy beside many of their compounds, so one that has been made can seem unstable, most of all where that element is among its competing phases.", "r²SCAN can give a metal moments that are too large, or that the real one lacks, and can choose the wrong order."], "values": {"filled_shells": {"Co 3d": {"electrons_per_atom": 7.9, "centre_eV": -2.61, "lower_mark_eV": -4.3, "upper_mark_eV": -0.9}}, "states_at_the_fermi_level_per_eV_per_atom": 0.66, "mean_states_per_eV_per_atom_in_ranges_from_the_fermi_level": {"−1.5 to 0 eV": 0.76, "−0.3 to 0 eV": 0.66, "0 to 0.3 eV": 0.74, "0 to 1.5 eV": 0.81}, "shares_at_the_fermi_level_percent": {"Co 3d": 73, "the rest": 27}, "states_at_the_fermi_level_per_eV_per_atom_of_its_element": {"Co 3d": 0.8}}, "structure": {"cell": {"a": 18.158, "b": 4.819, "c": 8.01, "beta": 99.62}, "sites": [["Mg", "4i", 0.0252, 0, 0.6794], ["Mg", "4i", 0.283, 0, 0.5815], ["Mg", "4i", 0.2883, 0, 0.9543], ["Mg", "4i", 0.4263, 0, 0.5232], ["Mg", "4i", 0.4475, 0, 0.1204], ["Co", "2a", 0, 0, 0], ["Co", "4i", 0.1336, 0, 0.4616], ["Co", "4i", 0.1339, 0, 0.956], ["Co", "4i", 0.2102, 0, 0.2347], ["Co", "8j", 0.096, 0.2573, 0.19], ["Co", "8j", 0.1694, 0.2535, 0.7232]], "relaxed_in": "r²SCAN", "starting_structure": "a guess, made by putting other elements into another crystal's structure, and relaxing or resizing it with learned potentials"}, "ground_state": {"method": "r²SCAN", "program": "our DFT code", "energy_above_hull_meV_per_atom": 40, "magnetic_order": "ferromagnetic"}, "notes_on_the_results": {"notes": ["Within 1.5 eV of the Fermi level the density of states, per eV and atom and averaged over about 0.1 eV, is highest (1.29) at the lower end of that range. Within 1.5 eV of the Fermi level it is lowest (0.57) at +1.40 eV."]}, "run_times": {"this_property": ["Our DFT code, r²SCAN single point with density of states (25 atoms, 320 k-points, 1,764-point k-mesh for the density of states, spin-polarised): 19 min on 16 vCPUs (Intel Xeon)."]}}